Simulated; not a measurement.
{"formula": "CsK2PdF5", "space_group": "P4/mbm", "property": "effective masses", "method": {"name": "r²SCAN without spin–orbit coupling or phonons, as the bare bands' conductivity masses, averaged over each edge's carriers at 300 K", "program": "The DFT code and BoltzTraP2 26.3.1"}, "notes": ["A carrier's mass is the harmonic mean over directions.", "The distance to the next band is the least at one k-point, among the states within 0.1 eV of the edge.", "A density-of-states mass gives the effective density of states at 300 K, and can lie under the conductivity mass where a band isn't parabolic.", "Values are capped at 50 mₑ. A heavier mass is only rough, and the interpolation's noise can make it far too light.", "The remaining notes are on the crystal's structure and ground state.", "In our tests on compounds of Rh, Ir, Pd, Pt or Au with oxygen or a halogen, the gap in r²SCAN was typically 30 to 50% narrower than HSE06's, which may itself be too wide."], "caution": "Some of these results are doubtful; see the notes after them.", "values": {"electron_mass_mₑ": 23, "electron_masses_by_direction_mₑ": {"in the ab plane": "over 50", "along c": 8.0}, "electron_density_of_states_mass_mₑ": 28, "effective_density_of_conduction_states_at_300_K_per_cm3": 3.8e+21, "conduction_bottom_at": "R", "distance_to_the_next_conduction_band_eV": 0.0, "hole_mass_mₑ": 50, "hole_masses_by_direction_mₑ": {"in the ab plane": "over 50", "along c": 42}, "hole_density_of_states_mass_mₑ": 42, "effective_density_of_valence_states_at_300_K_per_cm3": 6.7e+21, "valence_top_at": "A", "distance_to_the_next_valence_band_eV": 0.0}, "structure": {"cell": {"a": 7.317, "c": 6.211}, "sites": [["Cs", "2a", 0, 0, 0], ["K", "4h", 0.1753, 0.6753, 0.5], ["Pd", "2d", 0, 0.5, 0], ["F", "2b", 0, 0, 0.5], ["F", "8k", 0.3681, 0.8681, 0.2269]], "relaxed_in": "r²SCAN", "starting_structure": "a calculated one from the Materials Project"}, "ground_state": {"method": "r²SCAN", "program": "dft", "energy_above_hull_meV_per_atom": 0, "magnetic_order": "none"}, "notes_on_the_results": {"notes": ["The conduction band comes within 0.02 eV of its bottom at A too.", "Electrons, whose edge lies at R: 790 mₑ in the ab plane and 7.97 along c, with a harmonic mean of 23.4. Their band comes within 0.02 eV of that edge at A, where the gap counts as direct. Their density-of-states mass, with all bands and valleys, is 28.3 mₑ. Two bands meet at the edge.", "Holes, whose edge lies at A: 55 mₑ in the ab plane and 42.0 along c, with a harmonic mean of 50.0. Their density-of-states mass, with all bands and valleys, is 41.6 mₑ. Two bands meet at the edge.", "With spin–orbit coupling the valence top is at Z, so the holes' masses may differ from these.", "The interpolation failed our checks on a uniform k-mesh of 160 points, so these masses are from one of 432, with any finer points near the band edges.", "A check of the slopes at some points suggests that the interpolation makes the holes about 11% too heavy."], "on_the_method": {"known_error": "We have no test on bands as narrow as its electrons' and holes', whose masses depend strongly on the functional, and whose real carriers often hop as small polarons."}}, "run_times": {"this_property": ["r²SCAN single point with band energies, 3 runs (18 atoms, 36 k-points): from 10 s (bands at 1 k-point) to 16 s (bands at 27 k-points) on 4 vCPUs (AMD EPYC), summing to 36 s.", "r²SCAN single point with band energies, 8 runs (18 atoms, 36 k-points): from 9 s (bands at 58 k-points) to 23 s (bands at 320 k-points) on 16 vCPUs (AMD EPYC), summing to 2.2 min.", "BoltzTraP2, band interpolation and Boltzmann transport, 2 runs (18 atoms, 12 bands): 6 s (116 irreducible k-points) and 8 s (402 irreducible k-points) on 4 vCPUs (AMD EPYC).", "Together these used 39 vCPU-minutes."]}}